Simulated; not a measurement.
{"material": "amorphous Al₆₉B₁₆Si₁₅ oxide", "family": "silicate glasses and oxynitrides", "design": {"base": "Al", "second": "B", "second_percent": 16, "third": "Si", "third_percent": 15, "fourth": null, "fourth_percent": 0, "nitrogen": 0}, "nominal_atomic_percent": {"Al": 26.8, "B": 6.21, "O": 61.17, "Si": 5.83}, "method": "One cell of this glass, which learned potentials quenched from the melt and DFT then relaxed. One cell's values scatter about the glass's. Springs kept the hot anions from pairing. So fast a quench leaves more disorder than a real glass has, and the composition may really crystallise or unmix. VASP then calculated the cells in r²SCAN+rVV10 at one k-point, without spin. A cell counts as relaxed if no force is over 0.15 eV/Å. A learned potential proposes how the ions follow a strain or a field, and directions in which it slides are pinned. That can leave one cell's modulus a fifth too high. The moduli are Voigt's averages, an upper bound. Neighbours are counted within 1.32 times the cation's usual distance to its three nearest anions, and their means are over the cations. The mean bond length averages each kind of bond's median. The formation energy is from the elements' crystals and molecules, whose runs had their own cutoff and k-meshes, with no correction. The electrons' responses are plain r²SCAN's. The spectrum is of independent electrons on a finer mesh, with the empty bands raised by HSE06's shift. Tauc's line is fitted where α is 30,000 to 200,000 per cm, and no gap is given where it ends well below the cells' lowest transitions. The index is at 633 nm, from ε∞ in a finite field, with that spectrum's dispersion.", "check_against_measurements": {"summary": "Against measurements on dense films and bulk glasses of oxides and oxynitrides, this method's mean error, and its root-mean-square error in a change, were: density 1% low and 5% (45 cases); Young's modulus 18% low and 21% (29 cases); index 1% high and 3% (34 cases); dielectric constant κ 3% low and 37% (76 cases); Tauc gap 13% low and 23% (31 cases, and 1 with no value). Over amorphous materials of all sorts, they were 1% high and 2% for 50 bond lengths, and 1% high and 13% for 53 coordination numbers. No formation energy or thermal conductivity was compared.", "properties": {"density": {"bar": "met", "least_change_taken_as_resolved": "12%"}, "Young's modulus": {"bar": "missed, with an error in a change of 21% (23% among films), against a bar of 11% and 64% for predicting no change", "least_change_taken_as_resolved": "26%"}, "refractive index": {"bar": "missed, with an error in a change of 4.1% among films, against a bar of 3.5% and 19% for predicting no change", "least_change_taken_as_resolved": "7%"}, "dielectric constant κ": {"bar": "missed, with an error in a change of 37% (45% among films), against a bar of 15% and 90% for predicting no change", "least_change_taken_as_resolved": "45%"}, "Tauc gap": {"bar": "missed, with an error in a change of 23%, against a bar of 9% and 39% for predicting no change", "least_change_taken_as_resolved": "26%"}, "mean bond length": {"bar": "missed, with an error in a change of 2.7% among films, against a bar of 2% and 22% for predicting no change", "least_change_taken_as_resolved": "4%"}, "mean coordination number": {"bar": "missed, with an error in a change of 13% (15% among films), against a bar of 10% and 69% for predicting no change", "least_change_taken_as_resolved": "17%"}}}, "atoms_in_the_cell": {"Al": 26, "B": 6, "O": 60, "Si": 6}, "density_g_per_cm3": 2.913, "youngs_modulus_gpa": 127.37, "mean_coordination": 4.289, "mean_bond_length_angstrom": 1.736, "formation_energy_ev_per_atom": -3.053, "static_dielectric_constant": 7.53, "refractive_index": 1.625, "tauc_gap_ev": 6.231, "bulk_modulus_gpa": 98.682, "shear_modulus_gpa": 49.565, "electronic_dielectric_constant": 2.607, "hse06_gap_between_levels_at_gamma_ev": 6.001, "failures": [], "structure_from_the_learned_potential": {"cubic_cell_side_angstrom": 10.271, "positions_angstrom": {"Al": [[4.394, 3.397, 4.433], [2.416, 5.999, 0.622], [8.344, 2.335, 2.245], [0.706, 2.732, 4.293], [2.857, 10.207, 0.679], [0.355, 9.396, 6.918], [4.873, 1.423, 1.883], [2.102, 5.112, 3.257], [4.497, 8.873, 6.298], [10.043, 6.508, 1.316], [2.256, 7.408, 5.585], [8.195, 8.256, 0.5], [6.731, 5.999, 1.032], [9.776, 1.729, 6.956], [7.285, 7.152, 6.522], [7.586, 9.732, 5.598], [3.24, 3.772, 8.624], [5.137, 5.513, 6.423], [1.874, 4.256, 6.358], [8.371, 4.56, 6.836], [4.695, 6.317, 3.44], [4.134, 3.985, 1.288], [0.544, 9.561, 1.907], [7.685, 7.487, 3.304], [3.55, 9.27, 3.384], [5.613, 8.586, 1.458]], "B": [[7.461, 9.704, 8.326], [5.199, 0.785, 4.76], [7.452, 2.014, 8.023], [0.03, 6.764, 6.229], [9.12, 0.553, 3.774], [2.303, 2.282, 2.315]], "O": [[0.645, 5.661, 10.15], [3.058, 2.083, 8.367], [3.054, 1.492, 1.487], [9.297, 4.455, 8.333], [1.579, 4.249, 8.133], [6.005, 7.397, 0.267], [5.764, 9.945, 5.393], [0.504, 8.015, 5.758], [8.38, 6.447, 0.581], [7.643, 8.0, 4.959], [2.289, 9.259, 2.146], [6.813, 5.441, 7.041], [4.698, 10.033, 1.015], [3.351, 4.683, 10.084], [1.103, 5.884, 6.117], [2.736, 9.795, 9.172], [9.423, 1.948, 3.68], [2.675, 7.455, 9.996], [8.468, 4.562, 5.056], [6.1, 4.441, 0.643], [9.925, 8.293, 1.086], [0.564, 2.865, 6.059], [0.64, 8.425, 8.361], [2.946, 6.403, 4.309], [9.923, 1.254, 8.624], [4.27, 10.254, 7.297], [9.08, 1.467, 0.961], [9.064, 6.502, 6.666], [6.472, 6.261, 2.809], [5.371, 7.3, 6.322], [9.298, 0.112, 6.275], [8.153, 2.631, 6.994], [4.721, 3.057, 2.746], [1.371, 6.252, 2.072], [1.719, 1.69, 3.363], [3.809, 5.58, 2.07], [0.532, 3.083, 10.183], [4.757, 2.497, 0.204], [0.411, 4.407, 3.72], [7.858, 9.412, 9.547], [2.34, 3.632, 2.071], [7.831, 0.365, 4.103], [3.804, 4.572, 7.121], [4.61, 0.486, 3.504], [7.101, 2.748, 9.116], [4.718, 8.057, 2.915], [9.99, 9.89, 3.379], [8.424, 4.058, 2.388], [7.136, 0.7, 7.865], [6.718, 1.956, 1.541], [5.113, 2.024, 5.259], [2.939, 7.802, 7.276], [7.404, 8.788, 7.281], [3.182, 8.878, 5.041], [1.612, 0.351, 6.921], [2.619, 3.803, 4.753], [5.096, 5.005, 4.73], [9.162, 6.436, 3.112], [7.355, 8.713, 2.036], [0.996, 0.409, 0.546]], "Si": [[9.085, 4.859, 3.627], [10.258, 1.545, 10.167], [0.336, 4.378, 9.205], [6.311, 2.89, 0.224], [2.93, 0.599, 7.846], [2.204, 8.229, 8.698]]}}, "structure_relaxed_by_dft": {"cubic_cell_side_angstrom": 10.261, "positions_angstrom": {"Al": [[4.389, 3.394, 4.431], [2.419, 6.004, 0.639], [8.336, 2.313, 2.263], [0.74, 2.733, 4.301], [2.866, 10.19, 0.664], [0.356, 9.396, 6.891], [4.87, 1.42, 1.875], [2.099, 5.114, 3.257], [4.501, 8.86, 6.294], [10.029, 6.5, 1.318], [2.258, 7.4, 5.585], [8.258, 8.297, 0.51], [6.702, 6.01, 1.016], [9.75, 1.742, 6.945], [7.281, 7.146, 6.508], [7.58, 9.716, 5.572], [3.243, 3.773, 8.621], [5.127, 5.513, 6.413], [1.879, 4.252, 6.362], [8.357, 4.563, 6.825], [4.694, 6.316, 3.438], [4.123, 3.984, 1.286], [0.574, 9.565, 1.924], [7.672, 7.467, 3.292], [3.554, 9.265, 3.393], [5.591, 8.564, 1.439]], "B": [[7.435, 9.692, 8.314], [5.202, 0.791, 4.755], [7.439, 2.014, 8.021], [0.03, 6.75, 6.222], [9.137, 0.549, 3.786], [2.301, 2.276, 2.303]], "O": [[0.63, 5.652, 10.151], [3.061, 2.086, 8.35], [3.053, 1.494, 1.461], [9.284, 4.449, 8.317], [1.58, 4.242, 8.135], [5.847, 7.328, 0.277], [5.767, 9.935, 5.38], [0.505, 8.006, 5.748], [8.352, 6.488, 0.574], [7.645, 7.989, 4.942], [2.311, 9.255, 2.144], [6.8, 5.436, 7.029], [4.701, 10.025, 1.003], [3.34, 4.688, 10.079], [1.109, 5.874, 6.12], [2.731, 9.791, 9.152], [9.438, 1.947, 3.693], [2.646, 7.467, 10.005], [8.454, 4.551, 5.047], [6.096, 4.441, 0.649], [9.953, 8.297, 1.097], [0.571, 2.861, 6.066], [0.627, 8.429, 8.341], [2.944, 6.397, 4.309], [9.891, 1.247, 8.612], [4.291, 10.237, 7.302], [9.069, 1.431, 0.981], [9.048, 6.488, 6.655], [6.465, 6.246, 2.805], [5.37, 7.294, 6.288], [9.282, 0.123, 6.254], [8.13, 2.638, 6.982], [4.701, 3.05, 2.741], [1.363, 6.249, 2.079], [1.724, 1.674, 3.353], [3.793, 5.572, 2.081], [0.51, 3.073, 10.178], [4.754, 2.504, 0.194], [0.418, 4.404, 3.729], [7.814, 9.393, 9.544], [2.328, 3.632, 2.068], [7.83, 0.367, 4.078], [3.794, 4.567, 7.107], [4.604, 0.492, 3.497], [7.118, 2.741, 9.129], [4.722, 8.056, 2.924], [10.006, 9.867, 3.399], [8.436, 4.039, 2.37], [7.115, 0.704, 7.859], [6.708, 1.953, 1.554], [5.119, 2.031, 5.257], [2.937, 7.787, 7.275], [7.395, 8.781, 7.262], [3.182, 8.873, 5.047], [1.626, 0.345, 6.9], [2.612, 3.781, 4.752], [5.086, 5.002, 4.718], [9.152, 6.425, 3.098], [7.337, 8.679, 2.007], [1.002, 0.405, 0.542]], "Si": [[9.08, 4.845, 3.619], [10.236, 1.53, 10.157], [0.33, 4.371, 9.198], [6.312, 2.893, 0.235], [2.941, 0.6, 7.829], [2.192, 8.224, 8.689]]}}, "run_times": ["melt and quench on the learned potential PET-MAD-S 1.6 (with VASP's single points, to correct its pressure), 6 runs (98 to 103 atoms): 3,797 to 9,754 s each on 4 vCPUs (AMD EPYC).", "r²SCAN+rVV10 relaxation in VASP, 6 runs (98 to 103 atoms): 227 to 373 s each on 16 vCPUs (AMD EPYC, Intel Xeon).", "r²SCAN response to a field in VASP, 4 runs (98 to 103 atoms): 552 to 827 s each on 16 vCPUs (AMD EPYC, Intel Xeon).", "r²SCAN+rVV10 force constants in VASP, 4 runs (98 to 103 atoms): 405 to 591 s each on 16 vCPUs (AMD EPYC).", "r²SCAN+rVV10 elastic constants in VASP, 6 runs (98 to 103 atoms): 530 to 766 s each on 16 vCPUs (AMD EPYC, Intel Xeon).", "HSE06 levels in VASP, 4 runs (98 to 103 atoms): 74 to 150 s each on 16 vCPUs (AMD EPYC, Intel Xeon).", "r²SCAN optical spectrum in VASP, 4 runs (98 to 103 atoms): 278 to 760 s each on 16 vCPUs (AMD EPYC, Intel Xeon)."]}